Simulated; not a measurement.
{"formula": "AgSbF4", "space_group": "I4_1md", "property": "elastic stiffness", "method": {"name": "r²SCAN, from the stresses under small strains with the atoms relaxed, at 0 K", "program": "dft", "known_error": "In our tests of r²SCAN on semiconductors and insulators without moments, the bulk modulus was typically 6% from the measured one (167 crystals), and the shear modulus 4%, mostly too high (57)."}, "notes": ["The values leave out spin–orbit coupling.", "The remaining notes are on the crystal's structure and ground state.", "r²SCAN puts Cu's and Ag's filled d levels too high, so such a compound's gap is typically 1 to 2 eV too narrow, and can close."], "caution": "Some of these results are doubtful; see the notes after them.", "structure": {"cell": {"a": 8.465, "c": 6.183}, "sites": [["Ag", "4a", 0, 0, 0], ["Sb", "4a", 0, 0, 0.4408], ["F", "8b", 0, 0.2385, 0.4941], ["F", "8b", 0, 0.3442, 0.928]], "relaxed_in": "r²SCAN", "starting_structure": "a calculated one from the Alexandria database"}, "values": {"bulk_modulus_GPa": null, "shear_modulus_GPa": null, "young_modulus_GPa": null, "poisson_ratio": null, "elastically_stable": null, "elastic_constants_GPa": null, "density_g_per_cm3": 4.58}, "ground_state": {"method": "r²SCAN", "program": "dft", "energy_above_hull_meV_per_atom": 102, "magnetic_order": "none"}, "notes_on_the_results": {"notes": ["A strain of about 1% moves atoms by up to 0.43 Å, and that cell ends about 6 meV per atom below the relaxed crystal. So the crystal is unstable, or only a small barrier keeps it from a lower structure, and there are no reliable elastic constants. Atoms of the site F1, counting that element's sites in the structure's order, move furthest, one of them roughly along c, under the strain ε₂ = −1%, ε₅ = +1.5% (x along a and y in the plane of a and b).", "A linear fit to the stresses all the same gives, in GPa, C₁₁ = 37.3, C₁₂ = 30.6, C₁₃ = 12.3, C₃₃ = 80.1, C₄₄ = −4.0, C₆₆ = −8.9 (atoms relaxed under strains of about 1%, x along a and y in the plane of a and b). By those the crystal would be mechanically unstable, but such a fit can't show that it is. These numbers may be far off, and don't count as results.", "That fit includes the lower structure's stress, so its numbers aren't this crystal's."]}, "run_times": {"this_property": ["r²SCAN relaxation in a fixed cell for the elastic constants, 4 runs (12 atoms, 96 k-points): from 19 s (8 steps) to 31 s (10 steps) on 16 vCPUs (AMD EPYC), summing to 1.7 min."]}}